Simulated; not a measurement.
{"formula": "BaNi3V2O8(OH)2", "space_group": "R-3m", "property": "altermagnetism and spin splitting", "method": {"name": "r²SCAN+U (U = 2.4 eV on Ni and 1 eV on V)", "program": "dft", "known_error": "Its classing of a given order agreed with a second analysis for all 137 antiferromagnets in our tests, so it is as sure as the calculated order and structure."}, "notes": ["These values belong to the calculated collinear order, which may well not be the real one, and another order would have others.", "The remaining notes are on the crystal's structure and ground state.", "In our tests on oxides of divalent Mn or Ni, the gap in r²SCAN with a U was mostly too narrow, by up to 1.8 eV.", "r²SCAN+U can choose the wrong magnetic order, or give one to a crystal that really has none."], "structure": {"cell": {"a": 5.868, "c": 20.981}, "sites": [["Ba", "3a", 0, 0, 0], ["Ni", "9d", 0.5, 0, 0.5], ["V", "6c", 0, 0, 0.4153], ["O", "6c", 0, 0, 0.2123], ["O", "6c", 0, 0, 0.336], ["O", "18h", 0.1632, 0.8368, 0.5593], ["H", "6c", 0, 0, 0.2592]], "relaxed_in": "r²SCAN+U (U = 2.4 eV on Ni and 1 eV on V)", "starting_structure": "a calculated one from the Materials Project"}, "values": {"is_altermagnet": false, "largest_spin_moment_within_a_sphere_μB": 1.67}, "ground_state": {"method": "r²SCAN+U", "program": "dft", "energy_above_hull_meV_per_atom": 0, "magnetic_order": "antiferromagnetic"}, "notes_on_the_results": {"notes": ["In the calculated order, spins are opposed in 2/3 of the Ni–Ni pairs at 2.93 Å. The real crystal's pattern can be another.", "It isn't an altermagnet, since a translation takes one spin's atoms to the other's, which makes the two spins' bands the same at every k-point. None of the orders that were searched is one.", "The remaining notes are on the crystal's structure and ground state.", "The crystal's relaxation began in space group C2/m with 18 atoms in the primitive cell, and ended within 0.03 Å of the higher symmetry of space group R-3m."]}}